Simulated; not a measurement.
{"material": "Hg₀.₁₈₇₅Zn₀.₈₁₂₅S₀.₃₇₅Te₀.₆₂₅/InP on InP(110)", "family": "junctions between semiconductors of different families", "design": {"substrate": "InP", "face": "110", "first": "Hg0.1875Zn0.8125S0.375Te0.625", "second": "InP"}, "junction": "Hg₀.₁₈₇₅Zn₀.₈₁₂₅S₀.₃₇₅Te₀.₆₂₅/InP on InP(110)", "substrate": "InP", "face": "110", "method": "VASP. Each layer is strained to the substrate's lattice and relaxed in r²SCAN+rVV10. Its band edges are HSE06's, plus the shift that spin–orbit coupling gives the valence edge in r²SCAN. A superlattice of the two, relaxed in r²SCAN, lines them up. An alloy's conduction edge is the centre of its lowest unfolded valley. Its valence edge comes from the centre of its cell's three top levels, split again by the standard three-band formula, with its parents' calculated splitting under this strain and the cell's own strength of spin–orbit coupling.", "check_against_measurements": {"summary": "Against 14 measured junctions between families, the barrier for holes missed by 0.38 eV on average and by up to 0.75. Ten have germanium or its tin alloy as one side, six of them from one laboratory, and all ten steps came out too large in size. Only two join a III–V to a II–VI, and both came out about 0.2 eV too small. The other two, with silicon and copper chloride, came out 0.6 eV too small, and silicon-rich layers were left out of these rules after that was seen. Ten were measured on (001), where the offset depends on the interface's make-up, and all were calculated on (110). Barriers for electrons missed by 0.34 on average, their changes were no better than predicting none, and the gaps weren't scored.", "properties": {"barrier for holes": {"bar": "missed, with values 0.38 eV off on average against a bar of 0.34, though its error in a change is 0.17 where predicting no change has 0.49", "least_change_taken_as_resolved": "0.65 eV"}}, "failed": {"barrier for electrons": "an error in a change of 0.34 eV, against a bar of 0.17 and 0.33 for predicting no change"}}, "limits": "The atoms are at rest and the interfaces abrupt. Each layer is taken as coherent and uniform, whether or not it could be grown so. This method's gaps are mostly too small, by up to about 0.3 eV in cubic III–V compounds, 0.5 in cubic II–VI ones and 0.9 in ZnO, so it can close a narrow gap that is really open. Real interfaces between families mix and dope each other, which is left out. Against the centre of the top levels in cells of 256 atoms, in r²SCAN without spin–orbit coupling, an alloy's valence edge was mostly within 0.04 eV, but up to 0.12 too low in alloys of very unlike anions, whose highest, partly localised level lay up to 0.18 above it. The small cell also mixes the valleys, so the conduction edge can lie 0.3 eV above the cell's lowest level, and is then uncertain by about 0.1.", "definition": "A barrier is the step in energy that a carrier meets in passing from the first layer into the second, as the mean of the superlattice's two interfaces. For electrons it is the second layer's conduction edge less the first's, and for holes the first layer's valence edge less the second's.", "barriers_eV": {"HSE06": {"electrons": -0.226, "holes": 0.009}, "HSE06 with spin–orbit coupling": {"electrons": -0.226, "holes": 0.183}}, "alignment_as_calculated": "of type II, with electrons in the second layer and holes in the first, whose edges lie 1.20 eV apart, though its smaller barrier is near enough to zero for the method's error to change the type", "first_layer": {"material": "Hg0.1875Zn0.8125S0.375Te0.625", "cell": "one special quasirandom structure of 32 atoms", "unstrained_a_by_Vegards_law_A": 5.909, "mean_strain_in_plane_percent": -0.41, "strain_along_growth_axis_percent": 0.16, "mean_tensile_stress_in_plane_GPa": -0.5, "mean_bond_lengths_A": {"Hg–S": 2.61, "Hg–Te": 2.753, "Zn–S": 2.373, "Zn–Te": 2.622}, "band_gap_eV": {"HSE06": 1.629, "HSE06 with spin–orbit coupling": 1.427}, "HSE06_valleys_above_conduction_edge_eV": {"Γ": [0.0], "L": [1.03, 0.97, 1.04, 1.02], "X": [1.4, 1.5, 1.28], "Δ": [1.47, 1.51, 1.33]}, "splitting_of_top_two_valence_bands_from_its_parents_under_this_strain_eV": 0.027, "small_cells_own_highest_level_above_the_valence_edge_eV": 0.091, "structure_before_relaxing": {"cell_A": [[8.323, 0.0, 0.0], [0.0, 11.77, 0.0], [0.0, 0.0, 8.377]], "symbols": ["Zn", "S", "Zn", "Te", "Zn", "S", "Zn", "Te", "Zn", "S", "Zn", "Te", "Zn", "Te", "Zn", "S", "Zn", "S", "Zn", "Te", "Hg", "Te", "Zn", "Te", "Zn", "Te", "Hg", "Te", "Hg", "Te", "Zn", "S"], "positions_A": [[0.0, 0.0, 1.047], [0.0, 1.471, 3.141], [2.081, 2.942, 3.141], [2.081, 4.414, 1.047], [0.0, 0.0, 5.236], [0.0, 1.471, 7.33], [2.081, 2.942, 7.33], [2.081, 4.414, 5.236], [0.0, 5.885, 1.047], [0.0, 7.356, 3.141], [2.081, 8.828, 3.141], [2.081, 10.299, 1.047], [0.0, 5.885, 5.236], [0.0, 7.356, 7.33], [2.081, 8.828, 7.33], [2.081, 10.299, 5.236], [4.161, 0.0, 1.047], [4.161, 1.471, 3.141], [6.242, 2.942, 3.141], [6.242, 4.414, 1.047], [4.161, 0.0, 5.236], [4.161, 1.471, 7.33], [6.242, 2.942, 7.33], [6.242, 4.414, 5.236], [4.161, 5.885, 1.047], [4.161, 7.356, 3.141], [6.242, 8.828, 3.141], [6.242, 10.299, 1.047], [4.161, 5.885, 5.236], [4.161, 7.356, 7.33], [6.242, 8.828, 7.33], [6.242, 10.299, 5.236]]}, "structure_after_relaxing": {"cell_A": [[8.323, 0.0, 0.0], [0.0, 11.77, 0.0], [0.0, 0.0, 8.37]], "symbols": ["Zn", "S", "Zn", "Te", "Zn", "S", "Zn", "Te", "Zn", "S", "Zn", "Te", "Zn", "Te", "Zn", "S", "Zn", "S", "Zn", "Te", "Hg", "Te", "Zn", "Te", "Zn", "Te", "Hg", "Te", "Hg", "Te", "Zn", "S"], "positions_A": [[0.037, 0.276, 1.065], [0.008, 1.372, 3.17], [2.064, 2.632, 3.105], [2.028, 4.327, 1.073], [0.017, 0.012, 5.197], [0.013, 1.343, 7.291], [1.823, 2.799, 7.338], [1.931, 4.19, 5.179], [0.03, 6.016, 1.23], [0.115, 7.331, 3.174], [1.867, 8.9, 3.28], [2.016, 10.378, 1.089], [0.033, 5.965, 5.051], [-0.001, 7.378, 7.285], [1.999, 9.049, 7.152], [1.896, 10.316, 5.17], [4.121, 0.116, 1.223], [4.163, 1.472, 3.093], [6.266, 2.633, 3.095], [6.302, 4.365, 1.089], [4.145, -0.091, 5.197], [4.151, 1.554, 7.412], [6.502, 2.801, 7.349], [6.43, 4.2, 5.171], [4.146, 5.878, 1.013], [4.013, 7.391, 3.136], [6.344, 8.852, 3.173], [6.292, 10.506, 0.963], [4.183, 5.731, 5.377], [4.176, 7.601, 7.386], [6.336, 9.073, 7.139], [6.427, 10.415, 5.252]]}}, "second_layer": {"material": "InP", "cell": "four atoms", "unstrained_a_by_Vegards_law_A": 5.885, "mean_strain_in_plane_percent": 0.0, "strain_along_growth_axis_percent": -0.0, "mean_tensile_stress_in_plane_GPa": -0.0, "mean_bond_lengths_A": {"In–P": 2.548}, "band_gap_eV": {"HSE06": 1.411, "HSE06 with spin–orbit coupling": 1.384}, "HSE06_valleys_above_conduction_edge_eV": {"Γ": [0.0], "L": [0.81, 0.81, 0.81, 0.81], "X": [0.97, 0.97, 0.97], "Δ": [1.04, 1.04, 1.04]}, "r2SCAN_splitting_of_top_two_valence_bands_eV": 0.0, "structure_before_relaxing": {"cell_A": [[4.161, 0.0, 0.0], [0.0, 5.885, 0.0], [0.0, 0.0, 4.161]], "symbols": ["In", "P", "In", "P"], "positions_A": [[0.0, 0.0, 1.04], [0.0, 1.471, 3.121], [2.081, 2.942, 3.121], [2.081, 4.414, 1.04]]}, "structure_after_relaxing": {"cell_A": [[4.161, 0.0, 0.0], [0.0, 5.885, 0.0], [0.0, 0.0, 4.161]], "symbols": ["In", "P", "In", "P"], "positions_A": [[0.0, 0.0, 1.04], [0.0, 1.471, 3.121], [2.081, 2.942, 3.121], [2.081, 4.414, 1.04]]}}, "superlattice_before_relaxing": {"cell_A": [[8.323, 0.0, 0.0], [0.0, 11.77, 0.0], [0.0, 0.0, 33.385]], "symbols": ["Zn", "S", "Zn", "Te", "Zn", "S", "Zn", "Te", "Zn", "S", "Zn", "Te", "Zn", "Te", "Zn", "S", "Zn", "S", "Zn", "Te", "Hg", "Te", "Zn", "Te", "Zn", "Te", "Hg", "Te", "Hg", "Te", "Zn", "S", "Zn", "S", "Zn", "Te", "Zn", "S", "Zn", "Te", "Zn", "S", "Zn", "Te", "Zn", "Te", "Zn", "S", "Zn", "S", "Zn", "Te", "Hg", "Te", "Zn", "Te", "Zn", "Te", "Hg", "Te", "Hg", "Te", "Zn", "S", "In", "P", "In", "P", "In", "P", "In", "P", "In", "P", "In", "P", "In", "P", "In", "P", "In", "P", "In", "P", "In", "P", "In", "P", "In", "P", "In", "P", "In", "P", "In", "P", "In", "P", "In", "P", "In", "P", "In", "P", "In", "P", "In", "P", "In", "P", "In", "P", "In", "P", "In", "P", "In", "P", "In", "P", "In", "P", "In", "P", "In", "P", "In", "P"], "positions_A": [[0.037, 0.276, 1.065], [0.008, 1.372, 3.17], [2.064, 2.632, 3.105], [2.028, 4.327, 1.073], [0.017, 0.012, 5.197], [0.013, 1.343, 7.291], [1.823, 2.799, 7.338], [1.931, 4.19, 5.179], [0.03, 6.016, 1.23], [0.115, 7.331, 3.174], [1.867, 8.9, 3.28], [2.016, 10.378, 1.089], [0.033, 5.965, 5.051], [8.322, 7.378, 7.285], [1.999, 9.049, 7.152], [1.896, 10.316, 5.17], [4.121, 0.116, 1.223], [4.163, 1.472, 3.093], [6.266, 2.633, 3.095], [6.302, 4.365, 1.089], [4.145, 11.679, 5.197], [4.151, 1.554, 7.412], [6.502, 2.801, 7.349], [6.43, 4.2, 5.171], [4.146, 5.878, 1.013], [4.013, 7.391, 3.136], [6.344, 8.852, 3.173], [6.292, 10.506, 0.963], [4.183, 5.731, 5.377], [4.176, 7.601, 7.386], [6.336, 9.073, 7.139], [6.427, 10.415, 5.252], [0.037, 0.276, 9.434], [0.008, 1.372, 11.54], [2.064, 2.632, 11.475], [2.028, 4.327, 9.443], [0.017, 0.012, 13.567], [0.013, 1.343, 15.661], [1.823, 2.799, 15.707], [1.931, 4.19, 13.549], [0.03, 6.016, 9.6], [0.115, 7.331, 11.544], [1.867, 8.9, 11.65], [2.016, 10.378, 9.459], [0.033, 5.965, 13.421], [8.322, 7.378, 15.655], [1.999, 9.049, 15.522], [1.896, 10.316, 13.54], [4.121, 0.116, 9.593], [4.163, 1.472, 11.462], [6.266, 2.633, 11.465], [6.302, 4.365, 9.459], [4.145, 11.679, 13.567], [4.151, 1.554, 15.781], [6.502, 2.801, 15.719], [6.43, 4.2, 13.541], [4.146, 5.878, 9.382], [4.013, 7.391, 11.506], [6.344, 8.852, 11.543], [6.292, 10.506, 9.333], [4.183, 5.731, 13.746], [4.176, 7.601, 15.756], [6.336, 9.073, 15.509], [6.427, 10.415, 13.622], [0.0, 0.0, 17.78], [0.0, 1.471, 19.861], [2.081, 2.942, 19.861], [2.081, 4.414, 17.78], [0.0, 0.0, 21.941], [0.0, 1.471, 24.022], [2.081, 2.942, 24.022], [2.081, 4.414, 21.941], [0.0, 0.0, 26.103], [0.0, 1.471, 28.183], [2.081, 2.942, 28.183], [2.081, 4.414, 26.103], [0.0, 0.0, 30.264], [0.0, 1.471, 32.345], [2.081, 2.942, 32.345], [2.081, 4.414, 30.264], [0.0, 5.885, 17.78], [0.0, 7.356, 19.861], [2.081, 8.828, 19.861], [2.081, 10.299, 17.78], [0.0, 5.885, 21.941], [0.0, 7.356, 24.022], [2.081, 8.828, 24.022], [2.081, 10.299, 21.941], [0.0, 5.885, 26.103], [0.0, 7.356, 28.183], [2.081, 8.828, 28.183], [2.081, 10.299, 26.103], [0.0, 5.885, 30.264], [0.0, 7.356, 32.345], [2.081, 8.828, 32.345], [2.081, 10.299, 30.264], [4.161, 0.0, 17.78], [4.161, 1.471, 19.861], [6.242, 2.942, 19.861], [6.242, 4.414, 17.78], [4.161, 0.0, 21.941], [4.161, 1.471, 24.022], [6.242, 2.942, 24.022], [6.242, 4.414, 21.941], [4.161, 0.0, 26.103], [4.161, 1.471, 28.183], [6.242, 2.942, 28.183], [6.242, 4.414, 26.103], [4.161, 0.0, 30.264], [4.161, 1.471, 32.345], [6.242, 2.942, 32.345], [6.242, 4.414, 30.264], [4.161, 5.885, 17.78], [4.161, 7.356, 19.861], [6.242, 8.828, 19.861], [6.242, 10.299, 17.78], [4.161, 5.885, 21.941], [4.161, 7.356, 24.022], [6.242, 8.828, 24.022], [6.242, 10.299, 21.941], [4.161, 5.885, 26.103], [4.161, 7.356, 28.183], [6.242, 8.828, 28.183], [6.242, 10.299, 26.103], [4.161, 5.885, 30.264], [4.161, 7.356, 32.345], [6.242, 8.828, 32.345], [6.242, 10.299, 30.264]]}, "superlattice_after_relaxing": {"cell_A": [[8.323, 0.0, 0.0], [0.0, 11.77, 0.0], [0.0, 0.0, 33.385]], "symbols": ["Zn", "S", "Zn", "Te", "Zn", "S", "Zn", "Te", "Zn", "S", "Zn", "Te", "Zn", "Te", "Zn", "S", "Zn", "S", "Zn", "Te", "Hg", "Te", "Zn", "Te", "Zn", "Te", "Hg", "Te", "Hg", "Te", "Zn", "S", "Zn", "S", "Zn", "Te", "Zn", "S", "Zn", "Te", "Zn", "S", "Zn", "Te", "Zn", "Te", "Zn", "S", "Zn", "S", "Zn", "Te", "Hg", "Te", "Zn", "Te", "Zn", "Te", "Hg", "Te", "Hg", "Te", "Zn", "S", "In", "P", "In", "P", "In", "P", "In", "P", "In", "P", "In", "P", "In", "P", "In", "P", "In", "P", "In", "P", "In", "P", "In", "P", "In", "P", "In", "P", "In", "P", "In", "P", "In", "P", "In", "P", "In", "P", "In", "P", "In", "P", "In", "P", "In", "P", "In", "P", "In", "P", "In", "P", "In", "P", "In", "P", "In", "P", "In", "P", "In", "P", "In", "P"], "positions_A": [[0.035, 0.312, 1.046], [0.003, 1.361, 3.191], [2.06, 2.627, 3.109], [2.053, 4.404, 1.139], [0.016, 0.043, 5.24], [0.012, 1.37, 7.323], [1.832, 2.817, 7.357], [1.925, 4.196, 5.183], [0.029, 6.116, 1.111], [0.117, 7.352, 3.154], [1.871, 8.909, 3.347], [2.053, 10.421, 1.182], [0.033, 5.983, 5.027], [8.323, 7.393, 7.271], [2.002, 9.068, 7.186], [1.894, 10.343, 5.214], [4.123, 0.281, 1.007], [4.162, 1.477, 3.022], [6.266, 2.632, 3.112], [6.271, 4.453, 1.174], [4.142, 11.716, 5.146], [4.152, 1.56, 7.396], [6.494, 2.82, 7.372], [6.432, 4.212, 5.184], [4.141, 5.988, 0.905], [4.016, 7.426, 3.1], [6.345, 8.873, 3.256], [6.259, 10.524, 1.023], [4.179, 5.744, 5.322], [4.168, 7.592, 7.37], [6.324, 9.074, 7.173], [6.423, 10.446, 5.305], [0.031, 0.277, 9.449], [0.004, 1.385, 11.547], [2.059, 2.646, 11.508], [2.025, 4.341, 9.469], [0.015, 0.046, 13.572], [0.011, 1.384, 15.656], [1.829, 2.886, 15.9], [1.914, 4.164, 13.619], [0.027, 6.037, 9.577], [0.111, 7.349, 11.518], [1.868, 8.908, 11.677], [2.018, 10.39, 9.485], [0.035, 5.949, 13.357], [8.315, 7.444, 15.531], [2.0, 9.142, 15.631], [1.888, 10.33, 13.568], [4.126, 0.128, 9.579], [4.16, 1.491, 11.449], [6.265, 2.647, 11.497], [6.299, 4.38, 9.484], [4.137, 11.673, 13.517], [4.16, 1.59, 15.722], [6.499, 2.886, 15.866], [6.436, 4.192, 13.591], [4.142, 5.889, 9.383], [4.014, 7.402, 11.513], [6.336, 8.878, 11.621], [6.29, 10.501, 9.375], [4.172, 5.704, 13.72], [4.172, 7.634, 15.705], [6.327, 9.177, 15.681], [6.426, 10.438, 13.705], [0.007, -0.02, 17.839], [0.005, 1.489, 19.868], [2.09, 2.947, 19.855], [2.05, 4.325, 17.719], [0.005, -0.04, 21.919], [0.003, 1.441, 24.001], [2.08, 2.919, 23.997], [2.089, 4.411, 21.936], [0.004, -0.006, 26.107], [0.002, 1.44, 28.209], [2.078, 2.918, 28.145], [2.08, 4.393, 26.074], [-0.002, -0.024, 30.322], [0.006, 1.46, 32.395], [2.074, 2.883, 32.161], [2.081, 4.44, 30.185], [-0.001, 5.799, 17.863], [0.003, 7.337, 19.869], [2.085, 8.799, 19.76], [2.055, 10.281, 17.676], [0.003, 5.871, 21.961], [0.002, 7.343, 24.037], [2.08, 8.818, 23.989], [2.088, 10.257, 21.879], [0.003, 5.87, 26.126], [0.0, 7.342, 28.212], [2.078, 8.817, 28.157], [2.08, 10.288, 26.077], [-0.002, 5.891, 30.327], [0.003, 7.298, 32.467], [2.076, 8.745, 32.272], [2.081, 10.279, 30.251], [4.161, -0.115, 17.934], [4.162, 1.465, 19.914], [6.239, 2.942, 19.848], [6.279, 4.313, 17.705], [4.163, -0.03, 21.971], [4.163, 1.451, 24.039], [6.247, 2.92, 23.999], [6.24, 4.408, 21.932], [4.162, -0.013, 26.125], [4.163, 1.449, 28.212], [6.248, 2.92, 28.156], [6.247, 4.393, 26.08], [4.165, -0.021, 30.312], [4.152, 1.458, 32.381], [6.245, 2.882, 32.212], [6.242, 4.425, 30.213], [4.168, 5.744, 17.819], [4.164, 7.308, 19.836], [6.244, 8.796, 19.785], [6.275, 10.29, 17.723], [4.164, 5.889, 21.953], [4.164, 7.352, 24.026], [6.248, 8.817, 23.989], [6.24, 10.262, 21.89], [4.163, 5.863, 26.097], [4.164, 7.352, 28.162], [6.248, 8.817, 28.133], [6.247, 10.294, 26.067], [4.165, 5.896, 30.254], [4.159, 7.298, 32.372], [6.248, 8.729, 32.229], [6.243, 10.275, 30.221]]}, "run_times": ["r²SCAN+rVV10 relaxation of a strained layer in VASP, 2 runs (4 to 32 atoms): 53 to 3,451 s each on 16 vCPUs (Intel Xeon).", "r²SCAN and HSE06 levels of a strained layer in VASP, 2 runs (4 to 32 atoms): 90 to 1,562 s each on 16 vCPUs (Intel Xeon).", "r²SCAN levels of a strained layer, without and with spin–orbit coupling, in VASP, 2 runs (4 to 32 atoms): 52 to 929 s each on 16 vCPUs (AMD EPYC, Intel Xeon).", "r²SCAN relaxation of the superlattice in VASP (128 atoms): 3,962 s on 60 vCPUs (AMD EPYC)."]}